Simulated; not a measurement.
{"formula": "KAlH4P4O14", "space_group": "P-1", "property": "vacancy", "of": {"defect": "H vacancy", "site": ["H", "2i", 0.3093, 0.9965, 0.616], "charge": 0}, "method": {"name": "r²SCAN+rVV10 supercell, relaxed in a fixed cell", "program": "dft", "known_error": "In 25 pure metals the vacancy's energy was 0.3 eV from the measured one on average and up to 1.1 eV off, and five vacancies other than O's in compounds with a gap were 0.2 to 1.1 eV too low; no alloy or metallic compound was checked, and of magnetic compounds only two oxides, whose O vacancies were 0.3 and 0.9 eV too high."}, "notes": ["It is in a supercell of 120 atoms that repeats every 10.5 Å.", "In the compound the chemical potential of H is at most its element's, and wherever it is lower, the vacancy costs less by as much.", "Only the neutral defect was calculated, though in a crystal with a gap a charged one may cost less.", "An element's sites are numbered in the order in which the structure lists them.", "The remaining notes are on the crystal's structure and ground state.", "The gap in r²SCAN+rVV10 is typically 20 to 30% too narrow, by our tests."], "structure": {"cell": {"a": 4.849, "b": 7.377, "c": 7.648, "alpha": 82.54, "beta": 84.25, "gamma": 74.63}, "sites": [["K", "1a", 0, 0, 0], ["Al", "1c", 0, 0.5, 0], ["H", "2i", 0.1224, 0.7878, 0.4156], ["H", "2i", 0.3093, 0.9965, 0.616], ["P", "2i", 0.3156, 0.2368, 0.3175], ["P", "2i", 0.4214, 0.6085, 0.2294], ["O", "2i", 0.1667, 0.2779, 0.1478], ["O", "2i", 0.1638, 0.1614, 0.4794], ["O", "2i", 0.2483, 0.629, 0.0709], ["O", "2i", 0.2644, 0.4111, 0.8129], ["O", "2i", 0.3054, 0.7807, 0.3364], ["O", "2i", 0.3696, 0.4319, 0.3606], ["O", "2i", 0.3817, 0.8982, 0.7174]], "relaxed_in": "r²SCAN+rVV10", "starting_structure": "a calculated one from the Materials Project"}, "values": {"formation_energy_with_its_atom_put_in_its_element_eV": 3.16, "the_same_with_no_atom_moved_eV": 3.24, "element_as": "H₂ molecules", "change_of_net_moment_muB": 1.0}, "ground_state": {"method": "r²SCAN+rVV10", "program": "dft", "energy_above_hull_meV_per_atom": 0, "magnetic_order": "none"}, "notes_on_the_results": {"notes": ["Of the sites that DFT relaxed, the cheapest is H2.", "Relaxing moves the nearest atom, O, by 0.11 Å outwards.", "The crystal's gap in r²SCAN+rVV10 is 6.52 eV, and the vacancy leaves 1.0 empty states in it, about 0.8 eV above the valence band.", "A learned potential (PET-OMat) gave DFT its first guesses, and found no other low minimum by pushing the atoms around this vacancy. Also relaxed: H1, 0.10 eV higher (its largest move is O's 0.17 Å)."]}, "run_times": {"this_property": ["The learned potential PET-OMat, relaxations of a supercell with a vacancy (119 atoms, 2 defect positions): 4.1 min on 16 vCPUs (AMD EPYC).", "r²SCAN+rVV10 relaxation in a fixed cell, 5 runs (8 k-points): from 71 s (120 atoms, 6 steps) to 2.7 min (119 atoms, spin-polarised, 8 steps) on 16 vCPUs (Intel Xeon), summing to 9.2 min.", "r²SCAN+rVV10 single point, 10 runs: from 5 s (24 atoms, 40 k-points) to 3.2 min (119 atoms, 18 k-points, spin-polarised) on 16 vCPUs, summing to 11 min.", "Together these used 6.4 vCPU-hours.", "Its runs, timed or not, include those on the perfect crystal, but not any shared ones behind its element's energy."]}}